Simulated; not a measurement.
{"formula": "K2NaYF6", "space_group": "Fm-3m", "property": "Seebeck coefficient against doping and temperature", "of": {"carriers": "electrons"}, "method": {"name": "Boltzmann equation at a constant relaxation time, on HSE06's bands with spin–orbit coupling, as our own script fitted them to its levels and r²SCAN's", "program": "The DFT code and BoltzTraP2 26.3.1", "known_error": "In our only tests with gaps over 1 eV in r²SCAN, on three oxides and TiCoSb, whose gaps reach 2.2 eV, it fell short of all 14 measured coefficients, typically by a third."}, "notes": ["BoltzTraP2 interpolated the bands from 40 k-points that symmetry leaves distinct, and misses further points near the edges by about 2 meV.", "Each mass is that of one parabolic band with as many electrons and the same conductivity or Seebeck coefficient.", "While one sign of carrier conducts, the coefficient depends on how the relaxation time changes with energy, and not on its length. The second set of values has scattering in proportion to the density of states, which in doped crystals missed measurements by more, nearly always falling short, and sometimes had the wrong sign.", "The highest power factor is sought among the dopings of 10¹⁷ to 10²¹ per cm³ that give the coefficient the carriers' own sign, and leave the Fermi level within 0.5 eV of the gap.", "Doping only moves the Fermi level in the static crystal's bands, which is crude at 10²¹ per cm³. Phonon drag and polarons are left out, and whether the crystal can be so doped or so heated isn't calculated.", "The remaining notes are on the crystal's structure and ground state.", "The gap of a halide in r²SCAN is typically 25 to 35% too narrow, by our tests."], "caution": "Some of these results are doubtful; see the notes after them.", "values": {"net_doping_per_cm3": [1e+18, 1e+19, 1e+20, 1e+21], "seebeck_coefficient_microvolt_per_K": {"300 K": [-419, -227, -76, null], "600 K": [-508, -312, -135, null], "900 K": [-561, -364, -178, null]}, "seebeck_coefficient_with_scattering_by_density_of_states_microvolt_per_K": {"300 K": [-370, -184, -52, null], "600 K": [-462, -267, -100, null], "900 K": [-514, -318, -137, null]}, "conductivity_over_relaxation_time_1e18_per_ohm_m_s": {"300 K": [0.05, 0.5, 4.9, null], "600 K": [0.049, 0.49, 4.8, null], "900 K": [0.049, 0.48, 4.8, null]}, "fermi_level_above_the_conduction_band_bottom_eV": {"300 K": [-0.06, 0.01, 0.13, null], "600 K": [-0.17, -0.05, 0.12, null], "900 K": [-0.31, -0.13, 0.09, null]}, "conductivity_mass_in_electron_masses": {"300 K": [0.56, 0.57, 0.58, null], "600 K": [0.57, 0.57, 0.58, null], "900 K": [0.58, 0.58, 0.59, null]}, "seebeck_mass_in_electron_masses": {"300 K": [0.56, 0.56, 0.56, null], "600 K": [0.56, 0.56, 0.57, null], "900 K": [0.56, 0.56, 0.57, null]}, "highest_power_factor_over_relaxation_time_1e10_W_per_m_K2_s": {"300 K": 3.1, "600 K": 8.8, "900 K": 16}, "doping_at_that_power_factor_per_cm3": {"300 K": 4e+19, "600 K": 1e+20, "900 K": 2e+20}, "seebeck_coefficient_at_that_power_factor_microvolt_per_K": {"300 K": -129, "600 K": -132, "900 K": -135}, "gap_of_these_bands_eV": 8.57}, "structure": {"cell": {"a": 8.727}, "sites": [["K", "8c", 0.25, 0.25, 0.25], ["Na", "4a", 0, 0, 0], ["Y", "4b", 0.5, 0.5, 0.5], ["F", "24e", 0.2536, 0, 0]], "relaxed_in": "r²SCAN", "starting_structure": "a calculated one from the Materials Project"}, "ground_state": {"method": "r²SCAN", "program": "dft", "energy_above_hull_meV_per_atom": 50, "magnetic_order": "none"}, "notes_on_the_results": {"notes": ["The bands are r²SCAN's, corrected by a fit to HSE06's own levels at 36 k-points. Near the edges the fit misses a point that is left out of it by about 1 meV, on average.", "The bands have a gap of 8.57 eV, against a gap of 7.33 eV in r²SCAN with spin–orbit coupling.", "Within 0.3 eV of their bottom, the conduction bands have minima at Γ (one valley).", "A null Seebeck coefficient at one doping is where the Fermi level would lie over 0.5 eV beyond the gap, which wasn't calculated."]}, "run_times": {"this_property": ["r²SCAN+SOC single point with band energies, 4 runs (10 atoms, 4×4×4 k-mesh): from 13 s (bands at 4 k-points) to 19 s (bands at 16 k-points) on 4 vCPUs (Intel Xeon), summing to 62 s.", "r²SCAN+SOC single point with band energies (10 atoms, 4×4×4 k-mesh, bands at 38 k-points): 12 s on 16 vCPUs (Intel Xeon).", "Gaussian-process model of a hybrid's correction to the bands, 3 runs: 1 to 2 s each on 4 vCPUs (Intel Xeon), summing to 5 s.", "HSE06+SOC single point with band energies, 2 runs (10 atoms, 3×3×3 k-mesh, light settings): 29 s (bands at 25 k-points) and 43 s (bands at 7 k-points) on 16 vCPUs.", "BoltzTraP2, band interpolation and Boltzmann transport (10 atoms, 15 bands, 40 irreducible k-points): 8 s on 4 vCPUs (Intel Xeon).", "BoltzTraP2, band interpolation and search for valleys (10 atoms, 15 bands, 40 irreducible k-points): 2 s on 4 vCPUs (Intel Xeon).", "Together these used 28 vCPU-minutes."]}}